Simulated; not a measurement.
{"formula": "SrGa2As2", "space_group": "P2/m", "property": "point defect", "of": {"defect": "N on As's site", "site": ["As", "2n", 0.244, 0.5, 0.0236]}, "method": {"name": "r²SCAN supercell at one k-point, searched from several starting structures in PBEsol, corrected for its size, and set against HSE06's band edges", "program": "VASP 6.6.1, with our DFT code for the band edges and the permittivity, and pydefect 0.10.1 for the correction"}, "notes": ["N₂ is taken as no richer than at 1000 K and 1 bar, and all else is at 0 K."], "caution": "Some of these results are doubtful; see the notes after them.", "values": {"host_band_gap_eV": 0.83, "stable_charges": [0], "transition_levels": [], "formation_energy_with_fermi_level_at_valence_band_top_eV": {"0": 1.71, "-1": 2.77, "-2": 3.6}, "formation_energy_with_fermi_level_in_mid_gap_eV": 1.71, "growth_for_these_energies": {"favours_the_defect": "most", "chemical_potentials_from_elements_at_0_K_eV": {"N": -1.19, "As": -0.89}, "in_equilibrium_with": ["solid SrGa₄ from the Materials Project", "solid GaN from the Materials Project", "solid Sr₃GaAs₃ from the Materials Project"]}}, "structure": {"cell": {"a": 9.621, "b": 4.056, "c": 12.559, "beta": 95.84}, "sites": [["Sr", "1a", 0, 0, 0], ["Sr", "1g", 0.5, 0, 0.5], ["Sr", "2n", 0.2011, 0.5, 0.2758], ["Ga", "2m", 0.1077, 0, 0.5633], ["Ga", "2m", 0.4, 0, 0.0533], ["Ga", "2n", 0.196, 0.5, 0.8238], ["Ga", "2n", 0.3932, 0.5, 0.7198], ["As", "2m", 0.0522, 0, 0.7576], ["As", "2m", 0.4504, 0, 0.2536], ["As", "2n", 0.244, 0.5, 0.0236], ["As", "2n", 0.2594, 0.5, 0.5343]], "relaxed_in": "r²SCAN", "starting_structure": "a calculated one from the Materials Project"}, "ground_state": {"method": "r²SCAN", "program": "our DFT code", "energy_above_hull_meV_per_atom": 0, "magnetic_order": "none"}, "notes_on_the_results": {"notes": ["Charges from +2 to −2 were calculated, in a supercell of 60 atoms whose images lie 9.6 Å apart. There, at one mean-value k-point, away from Γ, VASP relaxed 20 defect structures with PBEsol, and then, with r²SCAN, the best at each charge that the defect held. A relaxation stops, often at its first step in the second functional, once it is predicted to gain under 4 meV more in the first or 8 meV in the second, and that gain is counted. One that runs out of steps may have up to 50 meV left. The size correction (after Kumagai and Oba) uses a static permittivity of 16.7 to 18.6 by axis. Of three sites it is on the one that is lowest at a charge of 0, by 0.08 and 0.23 eV in PBEsol. Its other charges were started only there, and on another site its levels may differ. Of the four sites that As has, only three were calculated.", "Aligned by the mean electrostatic potential, HSE06's valence-band top lies 0.13 eV below r²SCAN's, and its conduction-band bottom 0.13 eV above r²SCAN's, whose gap is 0.57 eV with the supercell's settings. Unless it is said below, a deep level stays put while those edges move, so its depth changes by that edge's shift.", "The defect is neutral at every Fermi level, with no level in the gap. No negative state was found to be stable in the gap (though the crossing (0/−2) lies only 0.12 eV inside the conduction band).", "At a charge of 0, it has 3 Ga at 2.07 to 2.12 Å, where As had 3 Ga at 2.52 Å.", "At a charge of −2 it or the atoms near it can rearrange, but the best such structure that was found misses being stable by 0.23 eV where it comes nearest: it has 2 Ga at 1.97 Å, where As had 3 Ga at 2.52 Å (of which 1 Ga is now 3.04 Å away), and lies 0.6 Å off the site.", "With the Fermi level at the valence-band top, the formation energy is 4.95 eV at a charge of +2. By these runs that charge is never stable, and in a larger cell the defect may not keep it.", "At a charge of −1, where it isn't stable, the last carriers may be the band's own, which only so small a cell holds near the defect. An electron that might trap itself beside it wasn't sought. Only the nearest neighbours are listed, so longer bonds may be left out.", "The remaining notes are on the crystal's structure and ground state.", "At its size, the gap in r²SCAN is typically 20 to 40% too narrow, by our tests, and can be under half the real one."], "on_the_method": {"known_error": "This sort of defect wasn't checked systematically, but donors' levels deeper than 0.1 eV were 0.4 eV from measured ones on average, and anion vacancies' 0.6 eV; formation energies were 0.5 eV off for Schottky and Frenkel pairs, nearly all in halides, and a like calculation of neutral oxygen vacancies was 0.8 eV off."}}, "run_times": {"this_property": ["Our DFT code, r²SCAN single point (20 atoms, 24 k-points): 19 s on 4 vCPUs (Intel Xeon 6975P-C).", "Our DFT code, HSE06 single point with band energies (20 atoms, 36 k-points, bands at 2 k-points): 31 min on 32 vCPUs (AMD EPYC).", "Our DFT code, r²SCAN single point with band energies (20 atoms, 48 k-points, bands at 4 k-points): 12 s on 16 vCPUs (AMD EPYC).", "Our DFT code, r²SCAN DFPT Γ-point phonons, permittivity and Born charges with their ground state (20 atoms, 84 k-points, further k-points of its own for the field's response): 9.8 min on 16 vCPUs (AMD EPYC).", "pydefect, finite-size charge corrections, 17 runs: 2 s each on 4 vCPUs (Intel Xeon), summing to 34 s.", "Its runs, timed or not, include those on the perfect crystal, and any on an element, but not those behind its hull of competing phases."]}}